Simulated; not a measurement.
{"formula": "Li4NiWO6", "space_group": "C2", "property": "electric field gradients and quadrupole couplings", "method": {"name": "r²SCAN+U (U = 2.4 eV on Ni and 3 eV on W)", "program": "our DFT code", "known_error": "In our tests on 74 crystals, none a known magnet or with a U, 83 quadrupole couplings lay typically 10% from the measured ones, but small ones can be far off, and in four salts with nearly degenerate d orbitals Fe's Mössbauer splittings were mostly 1.6 to 3 times too large."}, "notes": ["The gradients are for atoms at rest. Vzz is the tensor's principal value of largest size. A coupling is the size of eQVzz/h, for the isotope's tabulated quadrupole moment Q (Stone, IAEA, INDC(NDS)-0833, 2021). A site's number counts its element's sites in the structure's order.", "Spin–orbit coupling is left out, which can move the gradients at and beside W. In our tests it moved some heavy elements' by next to nothing, and Bi's in Bi₂Se₃ by over half.", "The gradient at Ni is less sure than the known error says. In our repeats of gradients over 0.3 × 10²¹ V/m² that passed our other checks, our DFT code's and VASP's sizes differed by over a quarter at 17 of 48 sites of Ni and 12 of 44 of Ir, against 4% of all others.", "We haven't compared a gradient at W with measurement, so the known error doesn't cover it.", "The gradients are those of the magnetic state, whose order, uneven filling of the orbitals or slight distortion can give a site a gradient or an asymmetry that the structure's symmetry forbids. Where it makes a site's atoms differ, the largest is given. An NQR line leaves out the hyperfine field of that order, which would split it.", "The remaining notes are on the crystal's structure and ground state.", "In our tests on oxides of divalent Mn or Ni, the gap in r²SCAN with a U was mostly too narrow, by up to 1.8 eV.", "r²SCAN+U can choose the wrong magnetic order, or give one to a crystal that really has none."], "caution": "Some of these results are doubtful; see the notes after them.", "structure": {"cell": {"a": 5.097, "b": 8.807, "c": 5.082, "beta": 109.79}, "sites": [["Li", "2a", 0, 0, 0], ["Li", "2a", 0, 0.3191, 0], ["Li", "2a", 0, 0.6706, 0], ["Li", "2b", 0, 0.1622, 0.5], ["Ni", "2b", 0, 0.83, 0.5], ["W", "2b", 0, 0.4961, 0.5], ["O", "4c", 0.2289, 0.653, 0.7351], ["O", "4c", 0.2325, 0.4944, 0.2715], ["O", "4c", 0.2365, 0.343, 0.7343]], "relaxed_in": "r²SCAN+U (U = 2.4 eV on Ni and 3 eV on W)", "starting_structure": "a calculated one from the Open Quantum Materials Database"}, "values": {"sites": {"Li1": {"Vzz_1e21_V_per_m2": 0.079, "asymmetry": 0.64, "Vzz_axis": "at 81° to its shortest bond (to O)", "isotope": "7Li", "quadrupole_coupling_size_MHz": 0.077, "highest_NQR_line_MHz": 0.041}, "Li2": {"Vzz_1e21_V_per_m2": 0.036, "asymmetry": 0.44, "Vzz_axis": "at 62° to its shortest bond (to O)", "isotope": "7Li", "quadrupole_coupling_size_MHz": 0.035, "highest_NQR_line_MHz": 0.018}, "Li3": {"Vzz_1e21_V_per_m2": -0.067, "asymmetry": 0.47, "Vzz_axis": "at 19° to its shortest bond (to O)", "isotope": "7Li", "quadrupole_coupling_size_MHz": 0.064, "highest_NQR_line_MHz": 0.033}, "Li4": {"Vzz_1e21_V_per_m2": -0.039, "asymmetry": 0.33, "Vzz_axis": "at 54° to its shortest bond (to O)", "isotope": "7Li", "quadrupole_coupling_size_MHz": 0.037, "highest_NQR_line_MHz": 0.019}, "Ni": {"Vzz_1e21_V_per_m2": -0.7, "asymmetry": 0.98, "isotope": "61Ni", "quadrupole_coupling_size_MHz": 2.73, "highest_NQR_line_MHz": 1.57}, "W": {"Vzz_1e21_V_per_m2": -5.53, "asymmetry": 0.26}, "O1": {"Vzz_1e21_V_per_m2": -2.0, "asymmetry": 0.94, "isotope": "17O", "quadrupole_coupling_size_MHz": 1.24, "highest_NQR_line_MHz": 0.33}, "O2": {"Vzz_1e21_V_per_m2": 2.07, "asymmetry": 0.41, "isotope": "17O", "quadrupole_coupling_size_MHz": 1.28, "highest_NQR_line_MHz": 0.372}, "O3": {"Vzz_1e21_V_per_m2": 1.6, "asymmetry": 0.84, "isotope": "17O", "quadrupole_coupling_size_MHz": 0.988, "highest_NQR_line_MHz": 0.268}}}, "ground_state": {"method": "r²SCAN+U", "program": "our DFT code", "energy_above_hull_meV_per_atom": 21, "magnetic_order": "ferromagnetic", "kind_of_order_is_decided_in_this_method": false}, "notes_on_the_results": {"notes": ["Where the asymmetry is near 1, Vzz's sign and axis say little.", "The remaining notes are on the crystal's structure and ground state.", "The magnetic order is undecided, since the lowest states are too close to rank with confidence.", "The gap depends on the order: in r²SCAN+U and on the same k-points, another state, with opposed spins and no net moment, has a gap that is 0.17 eV wider."]}, "run_times": {"this_property": ["Our DFT code, r²SCAN+U single point with electric field gradients (12 atoms, 450 k-points, spin-polarised): 51 s on 16 vCPUs (Intel Xeon)."]}}